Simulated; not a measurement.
{"formula": "AuSnSe2", "space_group": "R-3m", "property": "relaxed structure and formation energy", "method": {"name": "r²SCAN", "program": "our DFT code", "known_error": "On compounds other than oxides and halides in our tests, it missed measured formation enthalpies by 0.06 eV per atom and volumes by 1.6% on average. Its competing phases and elements may have used any of our builds. Put on one zero, their energies agreed within 0.13 meV per atom in nine of ten, but about one magnetic run in fifty ended in another state."}, "notes": ["A learned potential took the relaxation's first steps, and DFT finished it. No distortion of lower symmetry was looked for, except any that an order of spins or orbitals brings, so the crystal may be unstable against one.", "The values with spin–orbit coupling rest on a further run, with no atom moved. All the others leave it out. In our tests on six compounds, our DFT code and VASP differed by 0.01 eV per atom on average in the coupling's effect on the formation energy.", "The hull is built from a list of measured and predicted phases of these elements, in the same method. Most of those were relaxed by a learned potential and then loosely by DFT, which in a few left the potential's cell as it was.", "In our tests the cohesive energies of 22 transition metals missed by 0.4 eV per atom on average, and a compound carries its elements' errors in proportion.", "The states at the Fermi level are averaged over about 0.1 eV.", "The formation energy is relative to fcc Au, grey Sn and trigonal Se.", "Our list of phases has no other structure of this formula, so none was compared."], "values": {"formation_energy_eV_per_atom": -0.195, "energy_above_hull_meV_per_atom": 125, "cohesive_energy_eV_per_atom": 3.13, "band_gap_eV": 0.0, "states_at_fermi_level_per_eV_per_atom": 0.21, "unenhanced_sommerfeld_coefficient_mJ_per_K2_per_mol_of_atoms": 0.5, "density_g_per_cm3": 8.64, "volume_Å3_per_atom": 22.76, "magnetic_order": "none", "formation_energy_with_spin_orbit_eV_per_atom": -0.176, "band_gap_with_spin_orbit_eV": 0.0, "states_at_fermi_level_with_spin_orbit_per_eV_per_atom": 0.22, "dimensions_of_bonding": 3, "is_polar": false, "nearest_neighbours_Å": {"Au–Se": 2.79, "Sn–Se": 2.88}, "neighbours": {"Au": "6 Se at 2.79 Å [AuSe₆ octahedron]", "Sn": "6 Se at 2.88 Å [SnSe₆ octahedron]", "Se": "3 Au at 2.79 Å and 3 Sn at 2.88 Å"}, "shortest_distances_of_other_pairs_Å": {"Au–Sn": 3.97}, "lowest_mixture_of_other_formulas": [{"formula": "SnSe2", "space_group": "P-3m1", "share_of_atoms": 0.75, "formation_energy_eV_per_atom": -0.426, "structure_is_from": "the Materials Project"}, {"formula": "Au", "share_of_atoms": 0.25}], "energy_above_that_mixture_meV_per_atom": 125}, "structure": {"cell": {"a": 4.046, "c": 19.257}, "sites": [["Au", "3a", 0, 0, 0], ["Sn", "3b", 0, 0, 0.5], ["Se", "6c", 0, 0, 0.2539]], "relaxed_in": "r²SCAN", "before_relaxation": {"source": "a calculated one from the Alexandria database", "space_group": "R-3m", "cell": {"a": 4.078, "c": 19.439}, "sites": [["Au", "3a", 0, 0, 0], ["Sn", "3b", 0, 0, 0.5], ["Se", "6c", 0, 0, 0.2541]]}}, "notes_on_the_results": {"notes": ["Through its 6 Se, Au shares edges with 6 Au and 6 Sn, and corners with 6 Sn. Through its 6 Se, Sn shares edges with 6 Au and 6 Sn, and corners with 6 Au.", "The relaxed crystal is itself among the listed phases, one built by analogy with a form of AgSnSe₂.", "No lower state came from starting with parallel spins."]}, "run_times": {"relaxation_and_ground_state": ["The learned potential PET-MAD, first guess at the structure, which DFT may not use (4 atoms): 15 s on 4 vCPUs (AMD EPYC).", "Our DFT code, r²SCAN single point, 4 runs (4 atoms): from 5 s (392 k-points, light settings) to 7 s (392 k-points, spin-polarised, light settings) on 4 vCPUs (Intel Xeon), summing to 25 s.", "Our DFT code, r²SCAN relaxation (4 atoms, 500 k-points, 5 steps): 12 s on 4 vCPUs (Intel Xeon).", "Our DFT code, r²SCAN relaxation (4 atoms, 2,560 k-points, 5 steps): 14 s on 16 vCPUs (AMD EPYC).", "Our DFT code, r²SCAN single point with band energies (4 atoms, 500 k-points, bands at 264 k-points): 12 s on 4 vCPUs (AMD EPYC).", "Our DFT code, r²SCAN single point with density of states (4 atoms, 1,568 k-points): 18 s on 4 vCPUs (AMD EPYC).", "Our DFT code, r²SCAN+SOC single point with density of states (4 atoms, 1,568 k-points): 13 s on 16 vCPUs (AMD EPYC).", "Together these used 13 vCPU-minutes."]}}